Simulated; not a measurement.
{"formula": "C8H14K2O12", "space_group": "P2_1/c", "property": "Bader charges", "method": {"name": "r²SCAN+rVV10, with Bader's analysis of the density", "program": "our DFT code", "known_error": "In our tests on over 100 crystals, our DFT code's and VASP's mean charges of an element differed by 0.01 e in the median, and by about 0.3 e at most, in perchlorates, where our DFT code's match a calculation with all the electrons."}, "notes": ["Sites are numbered by element in the order of the structure's list, and are given only where an element's atoms differ by 0.05 e or more.", "A Bader charge is not an oxidation state: in a salt it's usually smaller, and in an alloy it also counts how the atoms share the space.", "Our own script averages the atoms' charges, and gives any maximum of the density on a bond between two like atoms of a non-metal or metalloid to those atoms.", "The remaining notes are on the crystal's structure and ground state.", "The gap in r²SCAN+rVV10 is typically 20 to 30% too narrow, by our tests."], "structure": {"cell": {"a": 8.301, "b": 13.498, "c": 6.303, "beta": 103.44}, "sites": [["K", "4e", 0.0398, 0.1494, 0.3837], ["H", "4e", 0.0261, 0.0823, 0.8543], ["H", "4e", 0.1539, 0.5612, 0.7764], ["H", "4e", 0.2497, 0.6886, 0.582], ["H", "4e", 0.2608, 0.7251, 0.9285], ["H", "4e", 0.265, 0.5156, 0.4862], ["H", "4e", 0.4141, 0.2287, 0.524], ["H", "4e", 0.4153, 0.5577, 0.2205], ["C", "4e", 0.3275, 0.137, 0.0096], ["C", "4e", 0.3742, 0.0303, 0.9966], ["C", "4e", 0.4749, 0.0034, 0.8231], ["C", "4e", 0.4988, 0.5867, 0.8255], ["O", "4e", 0.0384, 0.5433, 0.7658], ["O", "4e", 0.182, 0.7287, 0.4672], ["O", "4e", 0.1866, 0.1647, 0.013], ["O", "4e", 0.3545, 0.6158, 0.8238], ["O", "4e", 0.3714, 0.1234, 0.5545], ["O", "4e", 0.4513, 0.198, 0.0192]], "relaxed_in": "r²SCAN+rVV10", "starting_structure": "a measured one from the Crystallography Open Database"}, "values": {"mean_charges_e": {"K": 0.89, "H": 0.47, "C": 0.86, "O": -1.27}, "charges_of_unlike_sites_e": {"H1": 0.62, "H2": 0.62, "H3": 0.61, "H4": 0.62, "H5": 0.06, "H6": 0.66, "H7": 0.09, "C1": 1.68, "C2": 0.01, "C3": 0.01, "C4": 1.73, "O1": -1.26, "O2": -1.25, "O3": -1.27, "O4": -1.29, "O5": -1.28, "O6": -1.24}, "mean_basin_volumes_Å3": {"K": 20.0, "H": 3.0, "C": 6.1, "O": 17.5}}, "ground_state": {"method": "r²SCAN+rVV10", "program": "our DFT code", "energy_above_hull_meV_per_atom": 100, "magnetic_order": "none"}, "run_times": {"this_property": ["Our DFT code, r²SCAN+rVV10 single point with Bader charges (72 atoms, 60 k-points): 41 s on 16 vCPUs (AMD EPYC)."]}}